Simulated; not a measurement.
{"formula": "Y4IrSe3", "space_group": "Cmmm", "property": "relaxed structure and formation energy", "method": {"name": "r²SCAN", "program": "dft", "known_error": "On compounds other than oxides and halides in our tests, it missed measured formation enthalpies by 0.06 eV per atom and volumes by 1.6% on average. Its competing phases and elements may have used any of our builds. Put on one zero, their energies agreed within 0.13 meV per atom in nine of ten, but about one magnetic run in fifty ended in another state."}, "notes": ["A learned potential took the relaxation's first steps, and DFT finished it. No distortion of lower symmetry was looked for, except any that an order of spins or orbitals brings, so the crystal may be unstable against one.", "The values with spin–orbit coupling rest on a further run, with no atom moved and the spins started along c. All the others leave it out.", "The hull is built from a list of measured and predicted phases of these elements, in the same method. Most of those were relaxed by a learned potential and then loosely by DFT, which in a few left the potential's cell as it was.", "In our tests the cohesive energies of 22 transition metals missed by 0.4 eV per atom on average, and a compound carries its elements' errors in proportion.", "The states at the Fermi level are averaged over about 0.1 eV.", "A label such as Y1 counts that element's sites, in the structure's order.", "The formation energy is relative to hcp Y (ferromagnetic in r²SCAN, unlike the real metal; the moments lower that metal by about 40 meV per Y atom), fcc Ir and trigonal Se.", "Our list of phases has no other structure of this formula, so none was compared."], "caution": "Some of these results are doubtful; see the notes after them.", "structure": {"cell": {"a": 8.407, "b": 11.674, "c": 4.014}, "sites": [["Y", "4g", 0.2716, 0, 0], ["Y", "4j", 0, 0.2655, 0.5], ["Ir", "2c", 0.5, 0, 0.5], ["Se", "2d", 0, 0, 0.5], ["Se", "4e", 0.25, 0.25, 0]], "relaxed_in": "r²SCAN", "before_relaxation": {"source": "a calculated one from the Alexandria database", "space_group": "Cmmm", "cell": {"a": 8.377, "b": 11.681, "c": 4.042}, "sites": [["Y", "4g", 0.2718, 0, 0], ["Y", "4j", 0, 0.2614, 0.5], ["Ir", "2c", 0.5, 0, 0.5], ["Se", "2d", 0, 0, 0.5], ["Se", "4e", 0.25, 0.25, 0]]}}, "values": {"formation_energy_eV_per_atom": -1.762, "energy_above_hull_meV_per_atom": 27, "cohesive_energy_eV_per_atom": 5.66, "band_gap_eV": 0.0, "states_at_fermi_level_per_eV_per_atom": 0.38, "unenhanced_sommerfeld_coefficient_mJ_per_K2_per_mol_of_atoms": 0.9, "density_g_per_cm3": 6.62, "volume_Å3_per_atom": 24.62, "magnetic_order": "antiferromagnetic", "kind_of_order_is_decided_in_this_method": true, "net_moment_μB_per_formula_unit": 0.0, "formation_energy_with_spin_orbit_eV_per_atom": -1.756, "band_gap_with_spin_orbit_eV": 0.0, "states_at_fermi_level_with_spin_orbit_per_eV_per_atom": 0.54, "dimensions_of_bonding": 3, "is_polar": false, "nearest_neighbours_Å": {"Y–Ir": 2.74, "Y–Se": 2.91}, "neighbours": {"Y1": "2 Ir at 2.78 Å and 4 Se (2 at 2.92 and 2 at 3.04 Å)", "Y2": "1 Ir at 2.74 Å and 5 Se (4 at 2.91 and 1 at 3.10 Å)", "Ir": "6 Y (2 at 2.74 and 4 at 2.78 Å) [octahedron]", "Se1": "6 Y (4 at 3.04 and 2 at 3.10 Å)", "Se2": "6 Y (4 at 2.91 and 2 at 2.92 Å)"}, "shortest_distances_of_other_pairs_Å": {"Y–Y": 3.84}, "lowest_mixture_of_other_formulas": [{"formula": "Y6IrSe5", "space_group": "C2/m", "share_of_atoms": 0.9, "formation_energy_eV_per_atom": -1.891, "structure_is_from": "Alexandria"}, {"formula": "Y4Ir3", "space_group": "R-3m", "share_of_atoms": 0.07, "formation_energy_eV_per_atom": -0.859, "structure_is_from": "Alexandria"}, {"formula": "YIr2", "space_group": "Fd-3m", "share_of_atoms": 0.03, "formation_energy_eV_per_atom": -0.872, "structure_is_from": "the Materials Project"}], "energy_above_that_mixture_meV_per_atom": 27}, "notes_on_the_results": {"notes": ["Through its 4 Se, Y1 shares edges with 5 Y, and corners with 10 Y (Y–Se–Y 83 to 180°). Through its 5 Se, Y2 shares edges with 8 Y, and corners with 9 Y (Y–Se–Y 84 to 180°). That count leaves out Ir.", "Only some starts reach its moments, and DFT often gives such a metal moments that the real one lacks, so this one's may not be real.", "Spin–orbit coupling's change in the states at the Fermi level is so large that it may come from a sharp peak in the density of states, and is then unreliable."]}, "run_times": {"relaxation_and_ground_state": ["The learned potential PET-MAD, first guess at the structure, which DFT may not use (8 atoms): 14 s on 4 vCPUs (AMD EPYC).", "r²SCAN single point, 9 runs (8 atoms): from 8 s (168 k-points, light settings) to 28 s (168 k-points, spin-polarised, light settings) on 4 vCPUs (AMD EPYC), summing to 2.3 min.", "r²SCAN single point, 4 runs (16 atoms, spin-polarised): from 10 s (84 k-points, light settings) to 21 s (216 k-points) on 16 vCPUs (AMD EPYC), summing to 66 s.", "r²SCAN relaxation, 3 runs (spin-polarised): from 21 s (16 atoms, 120 k-points, 5 steps) to 52 s (16 atoms, 216 k-points, 5 steps) on 16 vCPUs (AMD EPYC), summing to 96 s.", "r²SCAN single point with band energies (16 atoms, 216 k-points, bands at 126 k-points, spin-polarised): 51 s on 16 vCPUs (AMD EPYC).", "r²SCAN single point with density of states (16 atoms, 48 k-points, 384-point k-mesh for the density of states, spin-polarised): 27 s on 16 vCPUs (AMD EPYC).", "r²SCAN+SOC single point with density of states (16 atoms, 48 k-points, 384-point k-mesh for the density of states): 90 s on 16 vCPUs (AMD EPYC).", "Together these used 98 vCPU-minutes."]}}